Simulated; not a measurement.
{"formula": "K4BiPu3S8", "space_group": "R-3m", "property": "electric field gradients and quadrupole couplings", "method": {"name": "r²SCAN+rVV10", "program": "dft", "known_error": "In our tests on 74 crystals, none a known magnet or with a U, 83 quadrupole couplings lay typically 10% from the measured ones, but small ones can be far off, and in four salts with nearly degenerate d orbitals Fe's Mössbauer splittings were mostly 1.6 to 3 times too large."}, "notes": ["The gradients are for atoms at rest. Vzz is the tensor's principal value of largest size. A coupling is the size of eQVzz/h, for the isotope's tabulated quadrupole moment Q (Stone, IAEA, INDC(NDS)-0833, 2021, and for Bi arXiv:2503.19488). A site's number counts its element's sites in the structure's order. The gradients are calculated with harder PAW data than usual, which can change the gradients at elements other than Bi by about a tenth.", "Spin–orbit coupling is left out, which can move the gradients at and beside Bi and Pu. In our tests it moved some heavy elements' by next to nothing, and Bi's in Bi₂Se₃ by over half.", "The gradients are those of the magnetic state, whose order, uneven filling of the orbitals or slight distortion can give a site a gradient or an asymmetry that the structure's symmetry forbids. Where it makes a site's atoms differ, the largest is given. An NQR line leaves out the hyperfine field of that order, which would split it.", "The remaining notes are on the crystal's structure and ground state.", "A partly filled 5f shell has several states in r²SCAN, and a calculation can end in one that is up to 0.1 eV per atom above the lowest, with another gap and another ranking of the magnetic orders.", "r²SCAN puts the filled 5f levels of plutonium too high and the empty ones too low, so the real gap may be much wider than r²SCAN's.", "With spin–orbit coupling a gap in r²SCAN+rVV10 is usually too narrow, so it needn't be nearer the real one than the gap without.", "r²SCAN+rVV10 can choose the wrong magnetic order, or give one to a crystal that really has none."], "caution": "The crystal's structure or ground state is in some doubt; see the notes after the results.", "values": {"sites": {"K1": {"Vzz_1e21_V_per_m2": -1.36, "asymmetry": 0.0, "isotope": "39K", "quadrupole_coupling_size_MHz": 1.99, "highest_NQR_line_MHz": 0.993}, "K2": {"Vzz_1e21_V_per_m2": -1.47, "asymmetry": 0.04, "isotope": "39K", "quadrupole_coupling_size_MHz": 2.14, "highest_NQR_line_MHz": 1.07}, "Bi": {"Vzz_1e21_V_per_m2": -7.97, "asymmetry": 0.0, "Vzz_axis": "along c", "isotope": "209Bi", "quadrupole_coupling_size_MHz": 81.3, "highest_NQR_line_MHz": 13.6}, "Pu": {"Vzz_1e21_V_per_m2": null}, "S1": {"Vzz_1e21_V_per_m2": 0.55, "asymmetry": 0.0, "isotope": "33S", "quadrupole_coupling_size_MHz": 0.925, "highest_NQR_line_MHz": 0.463}, "S2": {"Vzz_1e21_V_per_m2": 5.65, "asymmetry": 0.0, "isotope": "33S", "quadrupole_coupling_size_MHz": 9.48, "highest_NQR_line_MHz": 4.74}}}, "structure": {"cell": {"a": 8.268, "c": 21.718}, "sites": [["K", "3a", 0, 0, 0], ["K", "9e", 0.5, 0, 0], ["Bi", "3b", 0, 0, 0.5], ["Pu", "9d", 0.5, 0, 0.5], ["S", "6c", 0, 0, 0.2354], ["S", "18h", 0.1651, 0.8349, 0.0972]], "relaxed_in": "r²SCAN+rVV10", "starting_structure": "a calculated one from the Alexandria database"}, "ground_state": {"method": "r²SCAN+rVV10", "program": "dft", "energy_above_hull_meV_per_atom": 0, "magnetic_order": "ferromagnetic", "kind_of_order_is_decided_in_this_method": false}, "notes_on_the_results": {"notes": ["In 10²¹ V/m², Vzz comes out as +11.7 (asymmetry 0.28) at Pu. That isn't given as a value, since the f shell may be partly filled, and this calculation can't be relied on for which of its orbitals are filled.", "By Löwdin's projections, Bi's p orbital along the axis of Vzz holds 0.74 electrons, and the two across it 0.67 each on average. These counts move charge from anions to cations, so they compare only between sites with like neighbours, and to about 0.03 electron. In our tests an imbalance of under 0.2 electron followed the gradient poorly.", "The remaining notes are on the crystal's structure and ground state.", "The ground state's moments on plutonium are the spins alone, without the orbital moments that spin–orbit coupling brings. The real moments on plutonium, and their order, may be quite different, or they may vanish.", "The magnetic order is undecided, since the lowest states are too close to rank with confidence."]}, "run_times": {"this_property": ["r²SCAN+rVV10 single point with electric field gradients (16 atoms, 98 k-points, spin-polarised, 800 eV cutoff): 91 s on 16 vCPUs (AMD EPYC).", "r²SCAN+rVV10 single point (16 atoms, 98 k-points, spin-polarised): 26 s on 16 vCPUs (AMD EPYC).", "Together these used 31 vCPU-minutes."]}}